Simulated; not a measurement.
{"formula": "Hf2SnC", "space_group": "P6_3/mmc", "property": "the elastic constants, and the bulk, shear and Young's moduli", "method": {"name": "small strains, starting from the crystal as relaxed in r²SCAN+D4", "program": "our DFT code", "run_in": "r²SCAN+D4", "as_run": ["Our DFT code strained the relaxed crystal, in r²SCAN+D4."], "in_general": "The cell is strained slightly along each independent direction, its atoms are relaxed, and the elastic constants are read from the stresses, in the ground state's own method and magnetic order. The moduli are Hill's means for a dense polycrystal at 0 K. They say how a perfect crystal gives at first, and nothing of when it yields or breaks. Our DFT code, VASP or ABINIT gives the forces and stresses, and our own scripts fit the constants to them. Outside our DFT code they also relax the atoms, and they correct VASP's stress for its cutoff."}, "notes": ["Our DFT code strained the relaxed crystal, in r²SCAN+D4."], "values": {"bulk_modulus_in_GPa": 150, "shear_modulus_in_GPa": 95, "Young's_modulus_in_GPa": 236}, "structure": {"cell": {"a": 3.322, "c": 14.408}, "sites": [["Hf", "4f", "1/3", "2/3", 0.5851], ["Sn", "2c", "1/3", "2/3", 0.25], ["C", "2a", 0, 0, 0]], "relaxed_in": "r²SCAN+D4", "starting_structure": "a calculated one from the Materials Project"}, "notes_on_the_results": {"notes": ["Elastic constants in GPa (atoms relaxed under strains of about 2%, x along a and y in the plane of a and b): C₁₁ = 263, C₁₂ = 66.8, C₁₃ = 106, C₃₃ = 268, C₄₄ = 106.", "A polycrystal, by Hill's mean: bulk modulus 150 GPa, shear modulus 95.2 GPa, Young's modulus 236 GPa, Poisson's ratio 0.24.", "A scan of these strained cells with the program dftd4 found no sharp step in D4."]}, "run_times": {"this_calculation": ["Our DFT code, r²SCAN+D4 relaxation in a fixed cell for the elastic constants, 5 runs (8 atoms, 2,000 k-points): from 23 s (3 steps) to 5.9 min (5 steps) on 16 vCPUs, summing to 9.9 min.", "dftd4, D4 dispersion coefficients under strain (8 atoms): 1 s on 4 vCPUs (AMD EPYC).", "Together these used 2.6 vCPU-hours."]}}